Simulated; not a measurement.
{"formula": "Bi4Ge3O12", "space_group": "I-43d", "property": "the electronic and static permittivities, Born charges and optical vibrations at Γ", "method": {"name": "the dielectric response, starting from the crystal as relaxed in BLYP", "program": "our DFT code", "run_in": "BLYP", "as_run": ["Our DFT code calculated the response to a field and the vibrations at Γ by perturbation theory in BLYP, for the relaxed crystal."], "by_quantity": ["birefringence: BLYP, of the electrons alone, at long wavelengths; in size", "refractive index: BLYP, of the electrons alone, at long wavelengths"], "in_general": "Perturbation theory gives the electronic permittivity and, except in most magnets, the Born charges. Where it can't take the ground state's functional, another stands in. Harmonic vibrations give the ions' part. Against measurements, r²SCAN's electronic permittivity was typically 5% off (HSE06's 2%), at worst 31% high or 66% low, and the top frequency 3%. Across 120 crystals, r²SCAN's static permittivity was typically 4% off below 20, and 21% above. Our DFT code gives the electrons' response and force constants. A repeat uses VASP. Our own scripts take slopes where runs give only forces or Berry phases, impose symmetry and sum rules, find the modes, and apply Gonze and Lee's formulas."}, "notes": ["Our DFT code calculated the response to a field and the vibrations at Γ by perturbation theory in BLYP, for the relaxed crystal."], "structure": {"cell": {"a": 10.882}, "sites": [["Bi", "16c", 0.0914, 0.0914, 0.0914], ["Ge", "12a", 0.375, 0, 0.25], ["O", "48e", 0.0401, 0.1231, 0.682]], "relaxed_in": "BLYP", "starting_structure": "a measured one from the Crystallography Open Database"}, "values": {"electronic_permittivity": 4.41, "static_permittivity": 16.2, "refractive_index": 2.101, "birefringence": 0, "lowest_optical_vibration_at_Γ_in_cm⁻¹": 45, "highest_vibration_at_Γ_without_the_longitudinal_shift_in_cm⁻¹": 745, "highest_vibration_at_Γ_with_the_longitudinal_shift_in_cm⁻¹": 745}, "notes_on_the_results": {"notes": ["Electronic permittivity ε∞, with the ions held: 4.41. Well below the gap and above the vibrations, the mean gives a refractive index of 2.101.", "Born charges in e, as means over directions: Bi +4.14 (principal values +3.27, +4.57 and +4.57), Ge +3.75, O −2.32 (principal values −3.60, −2.29 and −1.06).", "Static permittivity, with the ions free and the cell held: 16.2. Of the 11.8 that the ions add to the mean, 5.06 comes from the vibration at 132 cm⁻¹ (kinetic energy 42% O, 31% Ge and 28% Bi), 1.88 from that at 341 cm⁻¹ (72% O and 27% Ge) and 1.55 from that at 54 cm⁻¹ (83% Bi). The polar vibrations' mean frequency, weighted by what each adds and taken over inverse squares, is 115 cm⁻¹.", "Optical vibrations at Γ, without the longitudinal shift, run from 45 to 745 cm⁻¹, and number 111. The lowest one's kinetic energy is 79% Bi and 15% O, and the highest one's 99% O. With the field that a long polar wave brings, the polar vibrations reach 744 cm⁻¹ at most, so the highest frequency is still the 745 of one that isn't polar."]}, "run_times": {"this_calculation": ["Our DFT code, BLYP DFPT Γ-point phonons, permittivity and Born charges with their ground state (38 atoms, 3×3×3 k-mesh): 5.4 min on 16 vCPUs (AMD EPYC)."]}}